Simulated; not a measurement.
{"formula": "Tb4IrIn", "space_group": "F-43m", "property": "Mössbauer parameters", "of": {"nucleus": "193Ir"}, "method": {"name": "r²SCAN", "program": "our DFT code", "known_error": "These runs use's own PAW data, which differ from the ground state's."}, "notes": ["Spin–orbit coupling is left out, which can move the gradients at and beside Ir and In. In our tests it moved some heavy elements' by next to nothing, and Bi's in Bi₂Se₃ by over half.", "The remaining notes are on the crystal's structure and ground state.", "Tb is calculated as trivalent, with its 4f electrons held in the core, so their moment and levels are left out. Its PAW file is pslibrary's, regenerated with an added f projector that was set by agreement with VASP.", "The ground state's values with spin–orbit coupling are our DFT code's without it, plus the changes that VASP finds in r²SCAN, since our DFT code can't add it with our PAW files that hold 4f electrons in the core."], "values": {"sites": {"Ir": {"isomer_shift_mm_per_s": 2.62, "quadrupole_splitting_mm_per_s": 4.39, "Vzz_1e21_V_per_m2": 28.5, "asymmetry": 0, "Vzz_axis": "along ⟨111⟩"}}}, "structure": {"cell": {"a": 13.662}, "sites": [["Tb", "16e", 0.0986, 0.0986, 0.0986], ["Tb", "24f", 0.3096, 0, 0], ["Tb", "24g", 0.559, 0.25, 0.25], ["Ir", "16e", 0.8911, 0.8911, 0.8911], ["In", "16e", 0.3326, 0.3326, 0.3326]], "relaxed_in": "r²SCAN", "starting_structure": "a calculated one from the Materials Project"}, "ground_state": {"method": "r²SCAN", "program": "our DFT code", "energy_above_hull_meV_per_atom": null, "magnetic_order_without_4f_moments": "none"}, "notes_on_the_results": {"notes": ["The parameters are for atoms at rest. Velocities are for the γ ray of 73 keV. The splitting has the sign of eQVzz, for the ground level's tabulated quadrupole moment Q of +751 mb (Stone, IAEA, INDC(NDS)-0833, 2021).", "By Löwdin's projections in our DFT code, Ir's d orbitals hold 8.12 electrons, and dxy + dx²−y² − (dxz + dyz)/2 − dz² is −0.05, with z along the axis of Vzz. These counts move charge from anions to cations, so they compare only between sites with like neighbours, and to about 0.03 electron. A positive imbalance makes Vzz more positive, but uneven p orbitals, which aren't counted, often outweigh it.", "The isomer shift is against Ir metal, from the density at the nucleus by a straight line that is fitted to the measured shifts of 7 sites. So few sites make the known error itself unsure, and five of them are complex ions, which we calculated in salts of our own choice. Any hyperfine field from the 4f moments of Tb is left out.", "The remaining notes are on the crystal's structure and ground state.", "We don't give the energy above the hull, which is in doubt."]}, "run_times": {"this_property": ["Our DFT code, r²SCAN single point with electric field gradients (24 atoms, 7×7×7 k-mesh): 3.8 min on 4 vCPUs (Intel Xeon).", "Our DFT code, r²SCAN single point with electric field gradients on a coarser k-mesh as a check (24 atoms, 5×5×5 k-mesh): 41 s on 4 vCPUs (Intel Xeon).", "Our DFT code, r²SCAN single point (24 atoms, 5×5×5 k-mesh): 63 s on 4 vCPUs (AMD EPYC).", "Together these used 22 vCPU-minutes."]}}